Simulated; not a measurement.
{"formula": "Ca5AgIn4", "space_group": "P4/mmm", "property": "optical response and colour of a metal", "method": {"name": "r²SCAN", "program": "dft", "known_error": "In our tests on 21 metals, its reflectance near 633 nm missed the measured one by 4 percentage points in the median, but by 19 to 28 in copper, TiN and AuAl₂, and in an earlier test by 38 in VN."}, "notes": ["The spectrum is that of independent particles, without local fields or spin–orbit coupling. The free electrons' damping isn't calculated, but taken as 0.1 eV. The transitions between bands are smeared by 0.1 eV, and their lifetimes, which would smooth peaks and dips, are left out.", "A reflectance is a flat surface's at normal incidence, and the colour is that of its mirror reflection in daylight. They and ε are means over polarisations. The film is free-standing and has that mean ε, and the sunlight is AM1.5G. The sphere is far smaller than the wavelength, and a value for a range is a mean over photon energy. The dip is the lowest clear local minimum from 390 to 750 nm, and its place is only rough.", "The lowest plasmon is taken as the first energy at which ε₁ rises through zero with an ε₂ under 2, or under 5 if that zero is sharp. The strongest peak of energy loss can lie far higher. Over 8 eV ε₁ often grazes zero, so the plasmon can be many eV wide, and another zero could have counted. Its energy hasn't been tested against measurement."], "structure": {"cell": {"a": 3.806, "c": 19.089}, "sites": [["Ca", "1a", 0, 0, 0], ["Ca", "2g", 0, 0, 0.203], ["Ca", "2g", 0, 0, 0.406], ["Ag", "1d", 0.5, 0.5, 0.5], ["In", "2h", 0.5, 0.5, 0.1025], ["In", "2h", 0.5, 0.5, 0.3035]], "relaxed_in": "r²SCAN", "starting_structure": "a calculated one from the Alexandria database"}, "values": {"unscreened_plasma_energy_of_free_electrons_eV": 5.71, "least_unscreened_plasma_energy_over_polarisations_eV": 5.14, "polarisation_of_plasmon_and_onset": "across c", "lowest_plasmon_eV": 10.57, "interband_onset_eV": null, "reflectance_percent": {"450 nm": 54, "550 nm": 56, "633 nm": 66, "650 nm": 67}, "permittivity_at_633_nm": {"ε1": -8.3, "ε2": 9.1}, "dip_in_reflectance": {"wavelength_nm": 500, "reflectance_percent": 51}, "interband_ε2": {"0.5 eV": 42, "0.75 eV": 24, "1 eV": 15, "1.25 eV": 14, "1.5 eV": 15, "2 eV": 8.6, "3 eV": 7.9, "5 eV": 4.4}, "plasmonic_quality_−ε1/ε2_at_633_nm": 0.91, "colour_CIELAB": {"L*": 80, "a*": 7, "b*": 4, "C*": 8}, "sunlight_absorbed_by_an_opaque_piece_percent": 31, "daylight_through_a_10_nm_film_percent": 42, "width_of_hyperbolic_range_eV": 0.0, "absorption_of_a_small_sphere_in_water_um2_per_um3": {"400 to 700 nm": 28, "700 to 1350 nm": 5.6}, "mean_interband_ε2_from_800_to_2500_nm": 20}, "ground_state": {"method": "r²SCAN", "program": "dft", "energy_above_hull_meV_per_atom": 15, "magnetic_order": "none"}, "notes_on_the_results": {"notes": ["The free electrons' plasma energy is 5.71 eV (6.0 across c and 5.1 along c). The plasmon is given for light polarised across c, where the crystal conducts best. With the transitions between bands, the lowest plasmon lies at 10.57 eV, where that polarisation's ε₁ rises through zero and ε₂, with the free electrons' part, is 0.39.", "For light polarised across c, the ε₂ of the transitions between bands is already over 1 at 0.3 eV, the lowest energy that is looked at, so no onset is given. A clear window, in which it stays under 1 just above the plasmon, is looked for only where the plasmon lies under 5 eV.", "At 633 nm, by axis, ε is −9.4 + 7.5i across c and −6.2 + 12i along c. Depending on the polarisation, it reflects 70% across c and 58% along c, a contrast of 12 points.", "The absorption of a small sphere of it in water has no strong, clear peak between 0.5 and 5 eV, but rises to 102 μm² per μm³ by 5 eV. The sphere's plasmon needs ε₁ near −3.5 and a small ε₂."]}, "run_times": {"this_property": ["r²SCAN single point with independent-particle optics (10 atoms, 256 k-points, 128-point k-mesh for the optics, 165 bands, k·p interpolation between the k-points): 1.9 min on 4 vCPUs (AMD EPYC)."]}}